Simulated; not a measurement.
{"formula": "SrMn(CO3)2", "space_group": "R-3", "property": "electric field gradients and quadrupole couplings", "method": {"name": "r²SCAN+U (U = 1.7 eV on Mn)", "program": "dft", "known_error": "In our tests on 74 crystals, none a known magnet or with a U, 83 quadrupole couplings lay typically 10% from the measured ones, but small ones can be far off, and in four salts with nearly degenerate d orbitals Fe's Mössbauer splittings were mostly 1.6 to 3 times too large."}, "notes": ["The gradients are for atoms at rest. Vzz is the tensor's principal value of largest size. A coupling is the size of eQVzz/h, for the isotope's tabulated quadrupole moment Q (Stone, IAEA, INDC(NDS)-0833, 2021).", "The gradients are those of the magnetic state, whose order, uneven filling of the orbitals or slight distortion can give a site a gradient or an asymmetry that the structure's symmetry forbids. Where it makes a site's atoms differ, the largest is given. An NQR line leaves out the hyperfine field of that order, which would split it.", "The remaining notes are on the crystal's structure and ground state.", "In our tests on oxides of divalent Mn or Ni, the gap in r²SCAN with a U was mostly too narrow, by up to 1.8 eV.", "r²SCAN+U can choose the wrong magnetic order, or give one to a crystal that really has none."], "caution": "Some of these results are doubtful; see the notes after them.", "structure": {"cell": {"a": 4.991, "c": 16.884}, "sites": [["Sr", "3a", 0, 0, 0], ["Mn", "3b", 0, 0, 0.5], ["C", "6c", 0, 0, 0.2423], ["O", "18f", 0.0448, 0.2771, 0.2436]], "relaxed_in": "r²SCAN+U (U = 1.7 eV on Mn)", "starting_structure": "a calculated one from the Alexandria database"}, "values": {"sites": {"Sr": {"Vzz_1e21_V_per_m2": -3.05, "asymmetry": 0.0, "isotope": "87Sr", "quadrupole_coupling_size_MHz": 22.5, "highest_NQR_line_MHz": 3.75}, "Mn": {"Vzz_1e21_V_per_m2": -0.55, "asymmetry": 0.02, "Vzz_axis": "along c", "isotope": "55Mn", "quadrupole_coupling_size_MHz": 4.38, "highest_NQR_line_MHz": 1.32}, "C": {"Vzz_1e21_V_per_m2": 2.99, "asymmetry": 0.0}, "O": {"Vzz_1e21_V_per_m2": 12.3, "asymmetry": 0.97, "isotope": "17O", "quadrupole_coupling_size_MHz": 7.61, "highest_NQR_line_MHz": 2.02}}}, "ground_state": {"method": "r²SCAN+U", "program": "dft", "energy_above_hull_meV_per_atom": 19, "magnetic_order": "antiferromagnetic"}, "notes_on_the_results": {"notes": ["By Löwdin's projections, Mn's d orbitals hold 5.19 electrons, and dxy + dx²−y² − (dxz + dyz)/2 − dz² is 0.00, with z along the axis of Vzz. These counts move charge from anions to cations, so they compare only between sites with like neighbours, and to about 0.03 electron. A positive imbalance makes Vzz more positive, but uneven p orbitals, which aren't counted, often outweigh it.", "Where the asymmetry is near 1, Vzz's sign and axis say little."]}, "run_times": {"this_property": ["r²SCAN+U single point with electric field gradients (20 atoms, 200 k-points, spin-polarised): 26 s on 16 vCPUs (AMD EPYC).", "r²SCAN+U single point (20 atoms, 200 k-points, spin-polarised): 35 s on 16 vCPUs (AMD EPYC).", "Together these used 16 vCPU-minutes."]}}